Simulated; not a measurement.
{"formula": "Ca6Co3RhO12", "space_group": "P-1", "property": "relaxed structure and formation energy", "method": {"name": "r²SCAN+U (U = 2.3 eV on Co)", "program": "dft", "known_error": "On oxides and halides with a U in our tests, it missed measured formation enthalpies by 0.03 eV per atom and volumes by 1% on average. Its competing phases and elements may have used any of our builds. Put on one zero, their energies agreed within 0.13 meV per atom in nine of ten, but about one magnetic run in fifty ended in another state."}, "notes": ["A learned potential took the relaxation's first steps, and DFT finished it. No distortion of lower symmetry was looked for, except any that an order of spins or orbitals brings, so the crystal may be unstable against one.", "The hull is built from a list of measured and predicted phases of these elements, in the same method. Most of those were relaxed by a learned potential and then loosely by DFT, which in a few left the potential's cell as it was.", "The energies of the metals with a U, and of O₂, F₂ and Cl₂, each have a shift that is fitted to measured formation enthalpies.", "A label such as Ca1 counts that element's sites, in the structure's order.", "The crystal's structure is within 0.1 Å of space group R-3.", "The formation energy is relative to fcc Ca, Co's fitted energy, fcc Rh and O₂'s fitted energy.", "The calculation leaves out spin–orbit coupling, which is strong on Rh, and can change or remove the moments, and with them the order and any gap.", "r²SCAN+U can choose the wrong magnetic order, or give one to a crystal that really has none.", "With a U, an order of the d orbitals can distort a crystal far more than it really does."], "caution": "Some of these results are doubtful; see the notes after them.", "structure": {"cell": {"a": 6.323, "b": 6.341, "c": 6.365, "alpha": 91.49, "beta": 91.59, "gamma": 91.51}, "sites": [["Ca", "2i", 0.1114, 0.7593, 0.383], ["Ca", "2i", 0.2358, 0.617, 0.8892], ["Ca", "2i", 0.3812, 0.1133, 0.7611], ["Co", "1a", 0, 0, 0], ["Co", "2i", 0.2496, 0.2386, 0.2421], ["Rh", "1h", 0.5, 0.5, 0.5], ["O", "2i", 0.0441, 0.9078, 0.7143], ["O", "2i", 0.0882, 0.2854, 0.9494], ["O", "2i", 0.2067, 0.4178, 0.5449], ["O", "2i", 0.2877, 0.9535, 0.088], ["O", "2i", 0.4123, 0.5383, 0.2055], ["O", "2i", 0.4595, 0.7956, 0.5842]], "relaxed_in": "r²SCAN+U (U = 2.3 eV on Co)", "before_relaxation": {"source": "a calculated one from the Materials Project", "space_group": "R-3", "cell": {"a": 9.165, "c": 10.711}, "sites": [["Ca", "18f", 0.0032, 0.37, 0.7508], ["Co", "3a", 0, 0, 0], ["Co", "6c", 0, 0, 0.2439], ["Rh", "3b", 0, 0, 0.5], ["O", "18f", 0.0213, 0.8435, 0.3764], ["O", "18f", 0.0217, 0.1749, 0.8869]]}}, "values": {"formation_energy_eV_per_atom": -2.346, "energy_above_hull_meV_per_atom": 27, "band_gap_eV": 0.16, "gap_is_direct": false, "least_direct_gap_eV": 0.24, "density_g_per_cm3": 4.64, "volume_Å3_per_atom": 11.59, "magnetic_order": "ferrimagnetic", "kind_of_order_is_decided_in_this_method": true, "net_moment_μB_per_formula_unit": 4.0, "dimensions_of_bonding": 3, "is_polar": false, "nearest_neighbours_Å": {"Co–O": 1.92, "Rh–O": 1.94, "Ca–O": 2.32}, "neighbours": {"Ca1, Ca2 and Ca3": "8 O at 2.32 to 2.69 Å", "Co1": "6 O (4 at 1.92 and 2 at 1.93 Å) [CoO₆ octahedron, angles 86 to 94°]", "Co2": "6 O at 2.06 to 2.24 Å [distorted CoO₆ trigonal prism]", "Rh": "6 O (2 at 1.94 and 4 at 1.96 Å) [RhO₆ octahedron, angles 86 to 94°]", "O1, O2 and O4": "2 Co at 1.92 to 2.13 Å and 4 Ca at 2.32 to 2.54 Å", "O3, O5 and O6": "1 Rh at 1.94 to 1.96 Å, 1 Co at 2.14 to 2.24 Å and 4 Ca at 2.34 to 2.69 Å"}, "shortest_distances_of_other_pairs_Å": {"Co–Co": 2.6, "Co–Rh": 2.74, "Ca–Co": 2.96, "Ca–Rh": 3.08, "Ca–Ca": 3.35}, "lowest_mixture_of_other_formulas": [{"formula": "CaCo2O4", "space_group": "Pmmn", "share_of_atoms": 0.477, "formation_energy_eV_per_atom": -1.879, "structure_is_from": "the Materials Project"}, {"formula": "CaO", "space_group": "Fm-3m", "share_of_atoms": 0.364, "formation_energy_eV_per_atom": -3.293, "structure_is_from": "the Materials Project"}, {"formula": "CaRh2O4", "space_group": "Pnma", "share_of_atoms": 0.159, "formation_energy_eV_per_atom": -1.747, "structure_is_from": "the Materials Project"}], "energy_above_that_mixture_meV_per_atom": 27}, "notes_on_the_results": {"notes": ["The crystal's relaxation began in space group R-3 with 22 atoms in the primitive cell, and didn't keep that symmetry.", "Through its 8 O, each Ca shares faces with 4 Ca, 1 Co and 1 Rh, edges with 4 Ca and 3 Co, and corners with 4 Ca, 3 Co and 1 Rh. Through its 6 O, Co1 shares faces with 6 Ca and 2 Co, and corners with 6 Ca. Through its 6 O, Co2 shares faces with 1 Co and 1 Rh, edges with 9 Ca, and corners with 6 Ca. Through its 6 O, Rh shares faces with 6 Ca and 2 Co, and corners with 6 Ca.", "No other structure of this formula was found to lie lower.", "Occupations of the d shells' natural orbitals, out of 1 for each spin, with U = 2.3 eV on Co: Co1, majority 1.00, 0.99 × 2, 0.35 × 2 and minority 0.99, 0.97 × 2, 0.35, 0.34; Co2, majority 1.00 × 2, 0.99, 0.97 × 2 and minority 0.99 × 2, 0.14 × 2, 0.06.", "The electrons with a U may settle in several states, and this is the lowest that a search found in this cell. The orbitals with a U have less symmetry than the starting structure, and the atoms were free to follow.", "The band gap is indirect, from Γ to a point near k = (0.44, −0.1, 0.06). Both edges of the gap belong to the majority spin. The least direct gap within one spin lies at a point near k = (0.37, −0.1, 0.1). Here k is in the reciprocal axes of the conventional cell.", "The crystal has moments on Rh, which has no U, and in our tests on such compounds so narrow a gap in r²SCAN+U was typically a seventh of HSE06's."]}, "run_times": {"relaxation_and_ground_state": ["The learned potential PET-OMat, first guess at the structure, which DFT may not use (22 atoms): 9 s on 4 vCPUs (AMD EPYC).", "r²SCAN+U single point (22 atoms, 54 k-points, spin-polarised): 51 s on 4 vCPUs (AMD EPYC).", "r²SCAN+U single point, 10 runs (spin-polarised): from 30 s (22 atoms, 72 k-points, light settings) to 5.2 min (22 atoms, 54 k-points) on 16 vCPUs (AMD EPYC), summing to 12 min.", "r²SCAN+U search for the lowest filling of the orbitals, 4 runs (22 atoms, spin-polarised, light settings): from 2.1 min (12 k-points) to 25 min (3×3×3 k-mesh) on 4 vCPUs (AMD EPYC), summing to 45 min.", "r²SCAN+U single point, 5 runs (22 atoms): from 16 s (48 k-points, light settings) to 7.3 min (54 k-points, spin-polarised) on 4 vCPUs (AMD EPYC), summing to 20 min.", "r²SCAN+U single point, 48 runs (spin-polarised): from 10 s (22 atoms, 3×3×3 k-mesh, light settings) to 5.6 min (44 atoms, 180 k-points) on 16 vCPUs (AMD EPYC), summing to 43 min.", "r²SCAN+U single point, with its SCF unconverged (22 atoms, 54 k-points, spin-polarised): 4.3 min on 4 vCPUs (AMD EPYC).", "r²SCAN+U relaxation, 8 runs: from 33 s (22 atoms, 90 k-points, 9 steps) to 4.5 min (44 atoms, 40 k-points, spin-polarised, 13 steps) on 16 vCPUs (AMD EPYC), summing to 16 min.", "r²SCAN+U relaxation (22 atoms, 144 k-points, spin-polarised, 13 steps): 14 min on 16 vCPUs (AMD EPYC).", "r²SCAN+U single point with band energies, 3 runs (22 atoms, 360 k-points, spin-polarised): from 69 s (bands at 15 k-points) to 1.7 min (bands at 223 k-points) on 16 vCPUs (AMD EPYC), summing to 4.1 min.", "Together these used 29 vCPU-hours."]}}